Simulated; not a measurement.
{"formula": "Ca6CuZn2", "space_group": "Immm", "property": "magnetic ground state among collinear orders", "method": {"name": "r²SCAN", "program": "dft", "known_error": "On metals with no moment on V to Ni or in an f shell in our tests, it told rightly whether a magnet has a net moment or is an antiferromagnet in 4 of 7, gave moments to 7 of 18 that have no magnetic order, and made weak magnets' moments several times too large. Its competing phases and elements may have used any of our builds. Put on one zero, their energies agreed within 0.13 meV per atom in nine of ten, but about one magnetic run in fifty ended in another state."}, "notes": ["The moments are spins alone, and a site's is that within a sphere whose radius is about 0.4 of its atom's shortest bond.", "A label such as Cu2 counts that element's sites, in the structure's order.", "The polarisation is averaged over about 0.1 eV."], "caution": "Some of these results are doubtful; see the notes after them.", "values": {"magnetic_order": "ferromagnetic", "kind_of_order_is_decided_in_this_method": true, "net_moment_μB_per_formula_unit": 0.28, "magnetisation_T": 0.012, "site_moments_μB": {"Cu2": 0.03, "Zn1": 0.14}, "spin_polarisation_at_fermi_level_percent": 5, "list_of_orders": [{"order": "parallel spins", "energy_meV_per_magnetic_atom": 0}, {"order": "no moments", "energy_meV_per_magnetic_atom": 19.7}]}, "structure": {"cell": {"a": 10.228, "b": 10.103, "c": 10.632}, "sites": [["Ca", "8l", 0, 0.3104, 0.3349], ["Ca", "8m", 0.1846, 0, 0.2578], ["Ca", "8n", 0.1715, 0.2629, 0], ["Cu", "2a", 0, 0, 0], ["Cu", "2c", 0.5, 0.5, 0], ["Zn", "4e", 0.326, 0, 0], ["Zn", "4j", 0.5, 0, 0.3852]], "relaxed_in": "r²SCAN", "starting_structure": "a calculated one from the Alexandria database"}, "ground_state": {"method": "r²SCAN", "program": "dft", "energy_above_hull_meV_per_atom": 74}, "notes_on_the_results": {"notes": ["By their coarse meshes of k-points, the list's energies can be several meV off.", "DFT often gives a metal weak moments that the real one lacks, so this one's may not be real.", "This is the lowest state found from seven collinear starts. The list's distances and energies, per magnetic atom, are from rougher runs with fewer k-points, on the structure relaxed from parallel spins. With the two compared states relaxed and with the full k-points, the best other state lies 12.5 meV per magnetic atom higher. The atoms that count as magnetic here are half of the Zn."]}}